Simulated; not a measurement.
{"formula": "V12IrGa3", "space_group": "Pmmm", "property": "relaxed structure and formation energy", "method": {"name": "r²SCAN", "program": "dft", "known_error": "On magnetic metals in our tests, it missed measured formation enthalpies by 0.08 eV per atom and volumes by 2% on average. Its competing phases and elements may have used any of our builds. Put on one zero, their energies agreed within 0.13 meV per atom in nine of ten, but about one magnetic run in fifty ended in another state."}, "notes": ["A learned potential took the relaxation's first steps, and DFT finished it. No distortion of lower symmetry was looked for, except any that an order of spins or orbitals brings, so the crystal may be unstable against one.", "The values with spin–orbit coupling rest on a further run, with no atom moved and the spins started along c. All the others leave it out.", "The hull is built from a list of measured and predicted phases of these elements, in the same method. Most of those were relaxed by a learned potential and then loosely by DFT, which in a few left the potential's cell as it was.", "In our tests the cohesive energies of 22 transition metals missed by 0.4 eV per atom on average, and a compound carries its elements' errors in proportion.", "The states at the Fermi level are averaged over about 0.1 eV.", "A label such as V1 counts that element's sites, in the structure's order.", "The formation energy is relative to bcc V, fcc Ir and α-Ga.", "Our list of phases has no other structure of this formula, so none was compared."], "caution": "Some of these results are doubtful; see the notes after them.", "structure": {"cell": {"a": 4.745, "b": 4.768, "c": 9.531}, "sites": [["V", "2i", 0.2526, 0, 0], ["V", "2j", 0.251, 0, 0.5], ["V", "2r", 0, 0.5, 0.1196], ["V", "2r", 0, 0.5, 0.3696], ["V", "4v", 0.5, 0.2548, 0.2483], ["Ir", "1f", 0.5, 0.5, 0], ["Ga", "1h", 0.5, 0.5, 0.5], ["Ga", "2q", 0, 0, 0.2502]], "relaxed_in": "r²SCAN", "before_relaxation": {"source": "a calculated one from the Alexandria database", "space_group": "Pmmm", "cell": {"a": 4.768, "b": 4.78, "c": 9.588}, "sites": [["V", "2i", 0.2523, 0, 0], ["V", "2j", 0.2482, 0, 0.5], ["V", "2r", 0, 0.5, 0.1203], ["V", "2r", 0, 0.5, 0.3702], ["V", "4v", 0.5, 0.2543, 0.2479], ["Ir", "1f", 0.5, 0.5, 0], ["Ga", "1h", 0.5, 0.5, 0.5], ["Ga", "2q", 0, 0, 0.251]]}}, "values": {"formation_energy_eV_per_atom": -0.324, "energy_above_hull_meV_per_atom": 25, "cohesive_energy_eV_per_atom": 4.81, "band_gap_eV": 0.0, "states_at_fermi_level_per_eV_per_atom": 1.06, "unenhanced_sommerfeld_coefficient_mJ_per_K2_per_mol_of_atoms": 2.5, "density_g_per_cm3": 7.8, "volume_Å3_per_atom": 13.48, "magnetic_order": "antiferromagnetic", "kind_of_order_is_decided_in_this_method": false, "net_moment_μB_per_formula_unit": 0.0, "formation_energy_with_spin_orbit_eV_per_atom": -0.327, "band_gap_with_spin_orbit_eV": 0.0, "states_at_fermi_level_with_spin_orbit_per_eV_per_atom": 1.07, "dimensions_of_bonding": 3, "is_polar": false, "nearest_neighbours_Å": {"V–V": 2.28, "V–Ir": 2.63, "V–Ga": 2.64}, "neighbours": {"V1 and V3": "10 V (2 at 2.28 to 2.40 and 8 at 2.90 to 2.92 Å), 2 Ir at 2.63 to 2.66 Å and 2 Ga at 2.67 to 2.69 Å", "V2 and V4": "10 V (2 at 2.36 to 2.49 and 8 at 2.89 to 2.94 Å) and 4 Ga at 2.64 to 2.68 Å", "V5": "10 V (2 at 2.34 to 2.43 and 8 at 2.89 to 2.94 Å), 1 Ir at 2.64 Å and 3 Ga at 2.67 Å", "Ir": "12 V (4 at 2.63, 4 at 2.64 and 4 at 2.66 Å) [icosahedron]", "Ga1 and Ga2": "12 V at 2.64 to 2.69 Å [icosahedron]"}, "lowest_mixture_of_other_formulas": [{"formula": "V3Ga", "space_group": "Fm-3m", "share_of_atoms": 0.75, "formation_energy_eV_per_atom": -0.278, "structure_is_from": "our own calculations"}, {"formula": "V3Ir", "space_group": "Pm-3n", "share_of_atoms": 0.25, "formation_energy_eV_per_atom": -0.563, "structure_is_from": "the Materials Project"}], "energy_above_that_mixture_meV_per_atom": 25}, "notes_on_the_results": {"notes": ["The relaxed crystal is itself among the listed phases, one from Alexandria.", "The magnetic order is undecided, since the lowest states are too close to rank with confidence. DFT often gives a metal weak moments that the real one lacks, so this one's may not be real.", "In its magnetic order, a distortion strains the crystal by up to 0.5% and shifts atoms by up to 0.05 Å, which is averaged out in the structure that is given."]}, "run_times": {"relaxation_and_ground_state": ["The learned potential PET-OMat, first guess at the structure, which DFT may not use (16 atoms): 8 s on 4 vCPUs (Intel Xeon).", "r²SCAN single point, 3 runs (16 atoms): from 17 s (196 k-points, light settings) to 30 s (48 k-points, spin-polarised) on 4 vCPUs (AMD EPYC), summing to 75 s.", "r²SCAN single point, 13 runs (16 atoms): from 11 s (196 k-points, light settings) to 3.4 min (448 k-points, spin-polarised) on 16 vCPUs (AMD EPYC), summing to 7.6 min.", "r²SCAN relaxation, 3 runs (16 atoms): from 16 s (180 k-points, 6 steps) to 7.9 min (448 k-points, spin-polarised, 11 steps) on 16 vCPUs (AMD EPYC), summing to 8.4 min.", "r²SCAN single point with band energies (16 atoms, 448 k-points, bands at 303 k-points, spin-polarised): 2.2 min on 16 vCPUs (AMD EPYC).", "r²SCAN single point with density of states (16 atoms, 96 k-points, 768-point k-mesh for the density of states, spin-polarised): 52 s on 16 vCPUs (AMD EPYC).", "r²SCAN+SOC single point with density of states (16 atoms, 96 k-points, 768-point k-mesh for the density of states): 3.9 min on 16 vCPUs (AMD EPYC).", "Together these used 6.2 vCPU-hours."]}}